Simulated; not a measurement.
{"formula": "CdPtGeO5", "space_group": "C2/c", "property": "point defect", "of": {"defect": "interstitial O"}, "method": {"name": "HSE06 supercell at one k-point, with the atoms held where r²SCAN left them after a search in PBEsol, and corrected for its size", "program": "VASP 6.6.1, with our DFT code for the band gap and the permittivities, and pydefect 0.10.1 for the correction"}, "notes": ["Charges from 0 to −2 were calculated, in a supercell of 80 atoms whose images lie 10.1 Å apart. There, at one mean-value k-point, away from Γ, VASP relaxed nine defect structures with PBEsol, and then, with r²SCAN, the best at each charge that the defect held. A relaxation stops, often at its first step in the second functional, once it is predicted to gain under 4 meV more in the first or 8 meV in the second, and that gain is counted. One that runs out of steps may have up to 50 meV left. The size correction (after Kumagai and Oba) uses a static permittivity of 9.5 to 16.1 by axis.", "Only its likeliest places were calculated, so a lower one may have been missed. Only the nearest neighbours are listed, so longer bonds may be left out.", "The remaining notes are on the crystal's structure and ground state.", "The gap of an oxide of Zn, Cd, In or tetravalent Sn in r²SCAN is often half the real one."], "caution": "Some of these results are doubtful; see the notes after them.", "values": {"host_band_gap_eV": 2.36, "stable_charges": null, "transition_levels": [{"charges": "0/-2", "above_valence_band_eV": null, "below_conduction_band_eV": null}]}, "structure": {"cell": {"a": 6.69, "b": 8.858, "c": 7.206, "beta": 114.86}, "sites": [["Cd", "4e", 0, 0.3355, 0.25], ["Pt", "4a", 0, 0, 0], ["Ge", "4e", 0, 0.6848, 0.25], ["O", "4e", 0, 0.0933, 0.25], ["O", "8f", 0.1149, 0.2054, 0.6159], ["O", "8f", 0.1835, 0.4458, 0.9252]], "relaxed_in": "r²SCAN", "starting_structure": "a calculated one from the Alexandria database"}, "ground_state": {"method": "r²SCAN", "program": "our DFT code", "energy_above_hull_meV_per_atom": 38, "magnetic_order": "none"}, "notes_on_the_results": {"notes": ["VASP then ran HSE06 on two of the defect's structures and on the perfect cell, with the atoms held. Those are the states that were stable in r²SCAN or might become so, and the hybrid hasn't tested any other charge. The valence-band top is the perfect cell's highest level, moved by r²SCAN's step from its k-point to the true top, and the gap of 2.4 eV is HSE06's by our DFT code. These values leave out spin–orbit coupling, which widens the ground state's gap by 0.07 eV.", "As the Fermi level rises through the gap, the defect's charge seems to go from 0 to −2. (0/−2) isn't settled: at a charge of −1, the search for a trapped hole found only one that has at most a quarter of its orbital on any one atom, and whose depth this method can't give. Such a carrier can still be a small polaron that one atom shares with its neighbours. By r²SCAN or r²SCAN+rVV10, with the self-interaction taken out, most that we examined had over two thirds of their orbital on seven atoms. Whatever that state's energy, the charges 0 and −2 cross 0.45 eV above the valence-band top and 1.91 eV below the conduction-band bottom. The charge of 0 may not be stable at all, since the state at a charge of −1 may lie lower. No positive state was found to be stable in the gap.", "Counting from the valence-band top, the study from r²SCAN's energies, in the same gap, has (0/−2) unsettled at 0.35 eV.", "At a charge of −2, it has 2 Ge at 1.83 to 1.87 Å and 1 Cd at 2.20 Å, and one O atom has moved 1.0 Å away from it. At a charge of 0, it has 1 O at 1.43 Å.", "At a charge of 0, HSE06 leaves a force of 1.2 eV/Å, net of any in the perfect cell, on an atom, so that state might gain up to some tenths of an eV by relaxing.", "At a charge of 0 at least one starting structure didn't settle, or rearranged the whole cell, and is left out. No run was made at a positive charge, since the search stops where PBEsol shows no level of the defect's own for more holes, so such a state isn't ruled out."], "on_the_method": {"known_error": "This sort of defect wasn't checked systematically, but donors' levels deeper than 0.1 eV were 0.3 eV from measured ones on average, and anion vacancies' 0.5 eV."}}, "run_times": {"this_property": ["Our DFT code, r²SCAN single point (16 atoms, 48 k-points): 11 s on 4 vCPUs (Intel Xeon).", "Our DFT code, HSE06 single point with band energies (16 atoms, 84 k-points, bands at 4 k-points): 83 s on 16 vCPUs (AMD EPYC).", "Our DFT code, r²SCAN single point with band energies (16 atoms, 120 k-points, bands at 4 k-points): 18 s on 4 vCPUs (Intel Xeon).", "Our DFT code, r²SCAN DFPT Γ-point phonons, permittivity and Born charges with their ground state (16 atoms, 144 k-points, further k-points of its own for the field's response): 2.0 min on 16 vCPUs (AMD EPYC).", "pydefect, finite-size charge corrections, 13 runs: 2 to 3 s each on 4 vCPUs, summing to 28 s.", "Its runs, timed or not, include those on the perfect crystal, and the semilocal search for the defect's structures."]}}